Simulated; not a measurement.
{"formula": "NaLaTiO4", "space_group": "P4/nmm", "property": "spin–orbit splittings at the band edges", "method": {"name": "r²SCAN with spin–orbit coupling", "program": "dft", "known_error": "In our tests on 11 semiconductors with no atom heavier than tellurium, r²SCAN's split-off energies were typically 5% under the measured ones (in Carrier and Wei, arXiv:cond-mat/0403409), while its gaps are usually too narrow, and its spin splittings have had only one test against measurement (Sakano et al., arXiv:1205.3005)."}, "notes": ["The bands, and so the gap, were made self-consistent with spin–orbit coupling, with no atom moved.", "The crystal has an inversion, which with time reversal keeps every level twofold, so no band's spins are split.", "Coordinates of k are in the reciprocal axes of the conventional cell.", "The remaining notes are on the crystal's structure and ground state.", "In a wide-gap oxide of Ti, V, Nb, Ta, Mo or W, the gap in r²SCAN is typically 0 to 15% below the measured edge of absorption, by our tests."], "structure": {"origin_choice": 2, "cell": {"a": 3.756, "c": 13.123}, "sites": [["Na", "2c", 0.25, 0.25, 0.0832], ["La", "2c", 0.25, 0.25, 0.3898], ["Ti", "2c", 0.25, 0.25, 0.777], ["O", "2c", 0.25, 0.25, 0.5709], ["O", "2c", 0.25, 0.25, 0.9094], ["O", "4f", 0.75, 0.25, 0.2593]], "relaxed_in": "r²SCAN", "starting_structure": "a calculated one from the Materials Project"}, "values": {"r²SCAN_gap_without_the_coupling_eV": 3.02, "r²SCAN_gap_with_the_coupling_eV": 3.02, "valence_top_at": "near k = (0.17, 0, 0)", "conduction_bottom_at": "Γ", "valence_spin_splitting_meV": 0, "valence_spin_splitting_coefficient_α_eV_Å": 0, "conduction_spin_splitting_meV": 0, "conduction_spin_splitting_coefficient_α_eV_Å": 0}, "ground_state": {"method": "r²SCAN", "program": "dft", "energy_above_hull_meV_per_atom": 2, "magnetic_order": "none"}, "notes_on_the_results": {"notes": ["Without the coupling, neither edge is a threefold level that lies clear of the other bands, so no split-off energy is given."]}, "run_times": {"this_property": ["r²SCAN+SOC single point with band energies (14 atoms, 50 k-points, with a search for the band edges over many further k-points): 12 s on 16 vCPUs (AMD EPYC)."]}}